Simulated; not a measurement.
{"formula": "La4AgTe2Se", "space_group": "P2/m", "property": "band gap", "method": {"name": "HSE06, without phonons or spin–orbit coupling", "program": "dft", "known_error": "In our tests HSE06 left no gap in two magnets that are measured to have one of about 1 eV or more."}, "notes": ["The calculation keeps the crystal's symmetry, so it could miss a gap that needs orbitals or charges to order, or atoms to pair."], "caution": "Some of these results are doubtful; see the notes after them.", "structure": {"cell": {"a": 7.777, "b": 4.404, "c": 7.823, "beta": 109.14}, "sites": [["Ag", "1a", 0, 0, 0], ["La", "2m", 0.2614, 0, 0.7658], ["La", "2n", 0.2459, 0.5, 0.235], ["Te", "1f", 0, 0.5, 0.5], ["Te", "1g", 0.5, 0, 0.5], ["Se", "1e", 0.5, 0.5, 0]], "relaxed_in": "r²SCAN+rVV10", "starting_structure": "a calculated one from the Alexandria database"}, "values": {"band_gap_eV": 0.0}, "ground_state": {"method": "r²SCAN+rVV10", "program": "dft", "energy_above_hull_meV_per_atom": 43, "band_gap_eV": 0.0, "band_gap_with_spin_orbit_eV": 0.0, "magnetic_order": "ferromagnetic", "kind_of_order_is_decided_in_this_method": false}, "notes_on_the_results": {"notes": ["Neither spin has a gap at the Fermi level in HSE06.", "HSE06's run for the gap ends with other moments than the ground state's: the net moment per formula unit goes from 0.51 to 0.88 μB.", "The remaining notes are on the crystal's structure and ground state.", "DFT often gives a metal weak moments that the real one lacks, so this one's may not be real."]}, "run_times": {"this_property": ["HSE06 single point with band energies (8 atoms, 54 k-points, bands at 15 k-points, spin-polarised): 1.9 min on 16 vCPUs (AMD EPYC).", "PBEsol+U single point (8 atoms, 12 k-points, spin-polarised): 8 s on 4 vCPUs (AMD EPYC).", "HSE06 single point (8 atoms, 54 k-points, spin-polarised): 2.2 min on 16 vCPUs (AMD EPYC).", "Together these used 66 vCPU-minutes."]}}